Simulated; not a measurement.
{"formula": "C15H17N3O", "space_group": "P-1", "property": "effective masses", "method": {"name": "r²SCAN+rVV10 without spin–orbit coupling or phonons, as the bare bands' conductivity masses, averaged over each edge's carriers at 300 K", "program": "The DFT code and BoltzTraP2 26.3.1"}, "notes": ["A carrier's mass is the harmonic mean over directions.", "The distance to the next band is the least at one k-point, among the states within 0.1 eV of the edge.", "A density-of-states mass gives the effective density of states at 300 K, and can lie under the conductivity mass where a band isn't parabolic.", "Coordinates of k are in the reciprocal axes of the conventional cell.", "The remaining notes are on the crystal's structure and ground state.", "In a crystal of molecules, the gap in r²SCAN+rVV10 was typically 35 to 45% narrower than by G₀W₀ in our tests."], "values": {"electron_mass_mₑ": 4.8, "electron_masses_by_direction_mₑ": {"at 3° from b": 1.8, "at 31° from [10−1]": 21, "at 14° from [1−11]": 42}, "electron_density_of_states_mass_mₑ": 5.5, "effective_density_of_conduction_states_at_300_K_per_cm3": 3.2e+20, "conduction_bottom_at": "zone-boundary point k = (0.5, 0, 0)", "distance_to_the_next_conduction_band_eV": 0.13, "hole_mass_mₑ": 6.8, "hole_masses_by_direction_mₑ": {"at 21° from the normal to the ac plane": 5.1, "at 16° from [11−1]": 6.9, "at 20° from [101]": 9.6}, "hole_density_of_states_mass_mₑ": 4.7, "effective_density_of_valence_states_at_300_K_per_cm3": 2.5e+20, "valence_top_at": "zone-boundary point k = (0, 0.5, 0.5)", "distance_to_the_next_valence_band_eV": 0.03}, "structure": {"cell": {"a": 6.767, "b": 6.984, "c": 14.645, "alpha": 81.01, "beta": 82.1, "gamma": 65.63}, "sites": [["C", "2i", 0.0147, 0.1785, 0.3565], ["C", "2i", 0.0638, 0.0677, 0.7178], ["C", "2i", 0.0631, 0.0454, 0.2867], ["C", "2i", 0.1427, 0.308, 0.3595], ["C", "2i", 0.1612, 0.8057, 0.5774], ["C", "2i", 0.2173, 0.6625, 0.5031], ["C", "2i", 0.2357, 0.0529, 0.6516], ["C", "2i", 0.2303, 0.5174, 0.8445], ["C", "2i", 0.2457, 0.3231, 0.8893], ["C", "2i", 0.2831, 0.9227, 0.5817], ["C", "2i", 0.3937, 0.5265, 0.7769], ["C", "2i", 0.4108, 0.8553, 0.1984], ["C", "2i", 0.4199, 0.1336, 0.8689], ["C", "2i", 0.427, 0.9272, 0.9159], ["C", "2i", 0.4308, 0.6557, 0.2443], ["H", "2i", 0.0289, 0.1635, 0.7743], ["H", "2i", 0.0527, 0.4728, 0.3319], ["H", "2i", 0.0822, 0.71, 0.4596], ["H", "2i", 0.0937, 0.6602, 0.8625], ["H", "2i", 0.1076, 0.0668, 0.9706], ["H", "2i", 0.1178, 0.3213, 0.9421], ["H", "2i", 0.1723, 0.3103, 0.4307], ["H", "2i", 0.2517, 0.4993, 0.5331], ["H", "2i", 0.2487, 0.1704, 0.187], ["H", "2i", 0.2992, 0.2487, 0.3191], ["H", "2i", 0.2998, 0.6332, 0.9786], ["H", "2i", 0.3351, 0.1393, 0.6562], ["H", "2i", 0.3103, 0.7055, 0.0777], ["H", "2i", 0.3055, 0.6461, 0.2969], ["H", "2i", 0.3593, 0.6645, 0.4585], ["H", "2i", 0.3846, 0.6773, 0.7412], ["H", "2i", 0.4193, 0.9069, 0.5306], ["O", "2i", 0.4174, 0.2449, 0.0946], ["N", "2i", 0.2262, 0.7527, 0.0198], ["N", "2i", 0.2341, 0.0351, 0.2183], ["N", "2i", 0.2488, 0.9353, 0.9732]], "relaxed_in": "r²SCAN+rVV10", "starting_structure": "a measured one from the Crystallography Open Database"}, "ground_state": {"method": "r²SCAN+rVV10", "program": "dft", "energy_above_hull_meV_per_atom": 164, "magnetic_order": "none"}, "notes_on_the_results": {"on_the_method": {"known_error": "We have no test on crystals of molecules or on bands as narrow as its electrons' and holes', whose masses depend strongly on the functional, and whose real carriers often hop as small polarons."}}, "run_times": {"this_property": ["r²SCAN+rVV10 single point with band energies, 4 runs (72 atoms, 18 k-points): from 24 s (bands at 52 k-points) to 71 s (bands at 320 k-points) on 16 vCPUs, summing to 3.1 min.", "BoltzTraP2, band interpolation and Boltzmann transport (72 atoms, 4 bands, 245 irreducible k-points): 2 s on 4 vCPUs (AMD EPYC).", "Together these used 50 vCPU-minutes."]}}